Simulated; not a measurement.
{"formula": "La2RhTe", "space_group": "R-3m", "property": "orbital make-up of the electronic states", "method": {"name": "r²SCAN+rVV10, with Löwdin's projections of the states", "program": "our DFT code", "known_error": "In our tests on 61 crystals, our DFT code and VASP agreed within 0.05 eV on a centre and 1 point on a share nine times in ten, but another choice of orbitals often changes a share by 10 to 60% of itself, and typically moves a centre by 0.1 eV, or by 0.3 for an early metal's d and 0.7 for a metal's p."}, "notes": ["Our DFT code projects the states on free atoms' orbitals, made orthogonal by Löwdin's method, and our own script averages over energy, so counts and shares are approximate.", "A shell's centre is the mean energy of the middle 80% of its filled states, over all its element's atoms, and its marks are the means around their 10% and 90% points. Its count includes its share of the bonds, so a formally empty shell has one too.", "Energies are from the Fermi level, and states are counted down to −12 eV, or −17 for La 5d, Te 5s and Te 5p. A shell may have gaps between its marks, so its centre is a mean and needn't be a level. Weight in a distant band can pull a mark far out, and the centre too.", "Densities of states are of both spins, and are converged to about 5%, except beside narrow peaks and in dips. Those at the Fermi level are averaged over about 0.1 eV, so beside a steep edge they take in its tail.", "The rest of the states lies in shells that aren't named, such as most elements' outer s, or in no orbital, as between the atoms. Most metals' empty p shells aren't projected on, so their neighbours' counts and shares take in part of that weight.", "The d shell of La is wide enough to take in part of the neighbours' states, so its weight in the filled states and at the Fermi level can be too high.", "The f shell of La is empty in the free atom, so its count is mixed in from other states, and its weight in the filled states and at the Fermi level depends much on the projection.", "These states are calculated without spin–orbit coupling, which would split Te 5p."], "structure": {"cell": {"a": 4.263, "c": 22.753}, "sites": [["La", "6c", 0, 0, 0.2632], ["Rh", "3a", 0, 0, 0], ["Te", "3b", 0, 0, 0.5]], "relaxed_in": "r²SCAN+rVV10", "starting_structure": "a calculated one from the Alexandria database"}, "values": {"filled_shells": {"La 5d": {"electrons_per_atom": 2.0, "centre_eV": -2.49, "lower_mark_eV": -5.1, "upper_mark_eV": -0.3}, "La 4f": {"electrons_per_atom": 0.2, "centre_eV": -2.09, "lower_mark_eV": -3.1, "upper_mark_eV": -0.8}, "Rh 4d": {"electrons_per_atom": 8.4, "centre_eV": -2.4, "lower_mark_eV": -3.1, "upper_mark_eV": -2.0}, "Te 5s": {"electrons_per_atom": 1.6, "centre_eV": -11.44, "lower_mark_eV": -11.6, "upper_mark_eV": -11.0}, "Te 5p": {"electrons_per_atom": 4.4, "centre_eV": -3.14, "lower_mark_eV": -4.1, "upper_mark_eV": -1.7}}, "states_at_the_fermi_level_per_eV_per_atom": 0.63, "mean_states_per_eV_per_atom_in_ranges_from_the_fermi_level": {"−1.5 to 0 eV": 0.29, "−0.3 to 0 eV": 0.49, "0 to 0.3 eV": 0.74, "0 to 1.5 eV": 0.84}, "shares_at_the_fermi_level_percent": {"La 5d": 66, "Te 5p": 6, "La 4f": 6, "Rh 4d": 3, "the rest": 18}, "states_at_the_fermi_level_per_eV_per_atom_of_its_element": {"La 5d": 0.84, "La 4f": 0.076, "Rh 4d": 0.086, "Te 5s": 0.011, "Te 5p": 0.16}}, "ground_state": {"method": "r²SCAN+rVV10", "program": "our DFT code", "energy_above_hull_meV_per_atom": 58, "magnetic_order": "none"}, "notes_on_the_results": {"notes": ["Within 1.5 eV of the Fermi level the density of states, per eV and atom and averaged over about 0.1 eV, is highest (1.90) at +1.25 eV. It stays above half of that from +1.07 to +1.38 eV. Within 1.5 eV of the Fermi level it is lowest (0.015) at −1.05 eV."]}, "run_times": {"this_property": ["Our DFT code, r²SCAN+rVV10 single point with density of states (4 atoms, 10×10×10 k-mesh, 18×18×18 k-mesh for the density of states): 19 s on 16 vCPUs (AMD EPYC)."]}}